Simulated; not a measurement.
{"formula": "KLiPa2S5", "space_group": "I4/mcm", "property": "refractive index and optical absorption", "method": {"name": "r²SCAN by independent particles, moved to HSE06's gap, without excitons, local fields, phonons or spin–orbit coupling", "program": "dft", "known_error": "In our test on PbTe, whose gap spin–orbit coupling nearly closes, this method falsely made it a solar cell of 28% efficiency."}, "notes": ["Spin–orbit coupling, which is left out, splits a partly filled f shell, and may change the gap and this spectrum markedly.", "The onsets share the error of HSE06's gap. We have no test on such magnets, and in our tests on four magnetic dioxides of actinides HSE06 missed the measured gap by 0.3 eV on average.", "The remaining notes are on the crystal's structure and ground state.", "Few compounds of Pa have been made, so a missing competing phase is likelier than usual.", "A partly filled 5f shell has several states in r²SCAN, and a calculation can end in one that is up to 0.1 eV per atom above the lowest, with another gap and another ranking of the magnetic orders.", "r²SCAN puts the filled 5f levels of protactinium too high and the empty ones too low, so the real gap may be much wider than r²SCAN's.", "With spin–orbit coupling a gap in r²SCAN is usually too narrow, so it needn't be nearer the real one than the gap without.", "r²SCAN can choose the wrong magnetic order, or give one to a crystal that really has none."], "caution": "Some of these results are doubtful; see the notes after them.", "structure": {"cell": {"a": 7.619, "c": 14.012}, "sites": [["K", "4a", 0, 0, 0.25], ["Li", "4b", 0, 0.5, 0.25], ["Pa", "8h", 0.16, 0.66, 0], ["S", "4c", 0, 0, 0], ["S", "16l", 0.1464, 0.6464, 0.3763]], "relaxed_in": "r²SCAN", "starting_structure": "a calculated one from the Alexandria database"}, "values": {"refractive_index_at_long_wavelengths": 3.33, "electronic_permittivity": 11.5, "refractive_index_at_589_nm": 2.03, "refractive_index_at_589_nm_by_polarisation": {"across c": 1.8, "along c": 2.49}, "birefringence_at_long_wavelengths": 1.348, "birefringence_at_589_nm": 0.696, "abbe_number": null, "onset_of_direct_absorption_at_1_per_μm_eV": 0.83, "onset_above_band_gap_eV": 0.0, "onset_of_direct_absorption_at_10_per_μm_eV": 0.88, "direct_absorption_at_589_nm_per_μm": 9.1, "efficiency_of_an_ideal_solar_cell_0.5_μm_thick_by_direct_absorption_percent": 26.4}, "ground_state": {"method": "r²SCAN", "program": "dft", "energy_above_hull_meV_per_atom": 0, "magnetic_order": "ferromagnetic", "kind_of_order_is_decided_in_this_method": false}, "notes_on_the_results": {"notes": ["Spin–orbit coupling takes much of r²SCAN's gap, so this spectrum, which lacks it, may be far from the real one.", "Every transition is moved up by 0.60 eV, which makes the least direct gap 0.83 eV, as in HSE06. That is also its band gap.", "The transition across r²SCAN's least direct gap, at Γ, is weak: its Kane energy 2|p|²/m is 0.02 eV, as a mean over polarisations (0.04 across c and 0.00 along c). That is summed over the 2 transitions within about 0.03 eV of the lowest. The first transition at that point whose mean Kane energy is 1 eV or more lies 2.11 eV higher. But absorption is strong just above that gap, so the transition across the least direct gap doesn't describe the edge.", "The polarisations' onsets lie close together: their spread, from where one reaches 1 per μm to where all do, is 0.04 eV.", "Up to 8 eV, the mean ε₂, smoothed by 0.1 eV, has peaks of 17 at 1.0 eV, 7.0 at 1.5 eV, 5.6 at 4.2 eV and 9.1 at 7.9 eV.", "Light of 589 nm lies above the direct gap, so the index there is the real part of a complex one, which we haven't tested and which can change fast with the wavelength. The mean index rises by 0.7344 from 656 to 486 nm, for an Abbe number of 1.4, which doesn't count, since the crystal absorbs at or near those wavelengths.", "The mean indices, the absorption, its onsets and the efficiency are from n and k averaged over the three principal polarisations, whose permittivities are the eigenvalues of the complex tensor. The electronic permittivity is the mean of those eigenvalues in the static limit, and so needn't be the mean index squared. At 589 nm the three polarisations have indices of 1.80, 1.80 and 2.49, and coefficients 4πk/λ of 13, 13 and 0.56 per μm. Where the polarisations differ much, a real film or powder can be far from their mean, depending on its grains' size and orientation.", "Sunlight (AM1.5G) offers 52.8 mA/cm² above the band gap of 0.83 eV, of which a film 500 nm thick on a mirror, with no reflection at its front, absorbs 52.5. With only the radiative loss of a perfect absorber with that gap, a film's efficiency would be 26.4%. That is as uncertain as the absorption near the edge.", "The shift exceeds the gap that it corrects, so the strength of the absorption near the edge is uncertain. Where that absorption is strong, the index is uncertain too, even at long wavelengths. In a magnet one shift for all transitions is crude, and those within an ion's own shell, which colour many such crystals, are missing. With Pa, spin–orbit coupling could lower the edge by anything from almost nothing to about 1.2 eV, and no value from this spectrum is corrected for that. If p, d or f levels of Pa form a band edge, spin–orbit coupling mixes them, which can brighten a weak or forbidden transition, though not one that parity forbids. r²SCAN misplaces the f levels of Pa, so the transitions from or to them are unreliable.", "The remaining notes are on the crystal's structure and ground state.", "The ground state's moments on protactinium are the spins alone, without the orbital moments that spin–orbit coupling brings. The real moments on protactinium, and their order, may be quite different, or they may vanish.", "The magnetic order is undecided, since the lowest states are too close to rank with confidence."]}, "run_times": {"this_property": ["HSE06 single point with band energies, 3 runs (18 atoms, 16 k-points, spin-polarised): from 3.7 min to 6.5 min (both of those: bands at 5 k-points) on 16 vCPUs, summing to 16 min.", "PBEsol+U single point, 2 runs (18 atoms, 9 k-points, spin-polarised): 26 to 43 s each on 4 vCPUs (Intel Xeon).", "PBEsol+U search for the lowest filling of the orbitals (18 atoms, 9 k-points, spin-polarised, light settings): 1.9 min on 4 vCPUs (Intel Xeon).", "r²SCAN single point with independent-particle optics, 2 runs (18 atoms, 128 k-points, spin-polarised): 27 s (1 k-point for the optics, 71 empty bands) and 9.9 min (124 empty bands, k·p interpolation between the k-points) on 16 vCPUs (AMD EPYC).", "Together these used 7.3 vCPU-hours."]}}